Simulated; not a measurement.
{"fragment": "Si2", "formula": "Si2", "face": "NbSi₂(10-12)", "about": "Part of a survey of atoms and small clusters of C, B, Si and P, some with N or O, which a precursor or co-reactant might leave in the thermal atomic layer deposition of NbSi2 on itself. The slab was cut from the crystal at rev-vdW-DF2's lattice (a = 4.810, c = 6.607 Å), and is 7.6 Å thick, with its lowest 52% of atoms held and Si outermost. In rev-vdW-DF2 it had the lowest surface energy, by only 1 to 3%, of 24 endings of 6 low-index faces that aren't polar, each in its smallest cell, at chemical potentials midway between those of the film's equilibria with its two neighbouring solids. In rev-vdW-DF2's tests of this slab with Cl, CO and an adatom, a finer k-mesh than the energies' moved an energy of adsorption by up to 0.006 eV (0.5%), a wider cell (where the site was the same) by 0.01 eV (1.0%), and more held layers by 0.03 eV (2.5%), where the percentages are of those energies' mean size.", "method": "Plane-wave PAW DFT. rev-vdW-DF2 made the structures and vibrations, from starts that learned potentials proposed, and r²SCAN+rVV10, optB88-vdW and RPBE are single points on those structures. optB88-vdW is close kin to rev-vdW-DF2, so their agreement shows little, and RPBE has no dispersion, so it binds large fragments too weakly. A star marks what is adsorbed. Each fragment is alone in its cell on a clean face, where a film that grows is crowded and rough. Energies are electronic, with no zero-point energy unless they say so. The slab is Nb27Si60, with its lowest 45 atoms held, in a cell of 1.53 nm² by 22.5 Å, with a dipole correction. Its k-mesh is 2×2 shifted for structures and 3×3 shifted for energies, which are extrapolated from a Gaussian smearing of 0.2 eV. Each energy had a search for lower electronic states. rev-vdW-DF2's also tested for a magnet, and the other methods have spin only where it found one. Free molecules and solids were relaxed in rev-vdW-DF2 too, in cells and meshes of their own, and each method has one cutoff for them and the slab. Atoms count as bonded within 1.22 times the sum of their covalent radii plus 0.1 Å, and hollows of different stacking aren't told apart. Wavenumbers are with the slab held still, so by the reduced mass the stretch of a bond to one of its atoms is too low, by up to about half where that atom is much the lighter.", "search": "The learned potential PET-MAD relaxed 40 starts, which were made by docking it at random sites. It then tried 16 changes to the lowest. Another learned potential relaxed 48 more starts. DFT relaxed 2 of the proposed structures.", "known_errors": ["Against 9 binding energies of H, O and small molecules on Ru, Rh and Ir, derived from measurements, the mean absolute error was 0.33 eV (29% of the mean size) in rev-vdW-DF2, 0.49 (43%) in r²SCAN+rVV10, 0.33 (29%) in optB88-vdW and 0.29 (25%) in RPBE. In rev-vdW-DF2, all of them were too strong. RPBE's error is mostly that of NH₃ and two alkanes, which it binds too weakly or not at all. In rev-vdW-DF2, 7 differences between them of over 0.2 eV (0.61 on average) were 25% off, and 100% had the right sign. So rev-vdW-DF2 missed our pass mark (0.2 eV and 25%, with differences under 50% off and 85% right in sign). Trends between faces are barely tested. No measured case had a halogen, a precursor or a large ligand, or was on Mo or a compound.", "No measured case had B, Si, P, a bare cluster or a C–C scission, and the error in an energy of formation grows with each atom.", "A random 75 early fragments were searched again, about three times as hard and from another seed. In rev-vdW-DF2 that found a state over 0.1 eV lower (3% of a mean formation energy) in 6 of them, by at most 0.8 eV. The larger ones among them had had about 50 to 65 starts on PET-MAD, where later ones have 112."], "first_starts_that_became_something_else_on_PET-MAD": {"2 Si*": 1}, "formation_energy_eV": {"reaction": "2 SiH4(g) → Si2* + 4 H2(g)", "rev-vdW-DF2": -1.07, "r²SCAN+rVV10": -1.0, "optB88-vdW": -0.82, "RPBE": -0.55, "range": "0.52 eV, 60% of their mean size (0.25 eV without RPBE)", "signs": "agree"}, "formation_energy_per_atom_eV": {"rev-vdW-DF2": -0.54, "r²SCAN+rVV10": -0.5, "optB88-vdW": -0.41, "RPBE": -0.27}, "in_rev-vdW-DF2": {"bonded": "Si to 1 Nb and 2 Si; Si to 2 Nb and 1 Si", "bonds_to_the_slab_Å": {"Si1–Si(s)": [2.33, 2.35], "Si1–Nb(s)": [2.97], "Si2–Si(s)": [2.35], "Si2–Nb(s)": [2.53, 2.72]}, "own_bonds_Å": {"Si1–Si2": 2.32}, "bader_charge_e": -0.19, "bader_charges_e": {"Si1": 0.1, "Si2": -0.29}, "work_function_eV": {"clean": 4.98, "with_it": 4.93}, "d_band_centre_of_the_bonded_atoms_when_clean_eV": 0.6, "largest_move_of_a_slab_atom_Å": 0.51, "wavenumbers_cm-1": "145 207 246 273 297 449", "poses_and_their_eV_above_it_on_the_structures_mesh": [["Si to 1 Nb and 2 Si; Si to 2 Nb and 1 Si", 0.0], ["Si to 1 Nb and 3 Si; Si to 2 Nb and 3 Si", 0.17]], "structure_Å": "Si1 0.00 0.00 1.11; Si2 1.40 -1.79 0.65; Nb(s) -0.15 -1.34 -1.54; Si(s) 0.83 1.34 -0.61; Si(s) -2.10 -0.22 0.07; Nb(s) 2.96 -2.53 -1.20; Si(s) 0.42 -3.72 -0.26"}, "run_times": ["a search for a fragment's poses with the learned potential PET-MAD (89 atoms): 135 s on 16 vCPUs (AMD EPYC).", "relaxations with a learned potential, and not DFT (89 atoms): 7 s on one shared H100.", "rev-vdW-DF2 relaxation of a slab, 3 runs (87 to 89 atoms): 33 to 75 s each on 16 vCPUs (AMD EPYC, Intel Xeon).", "rev-vdW-DF2 single point on a slab, with a search for lower electronic states, 3 runs (87 to 89 atoms): 16 to 278 s each on 16 vCPUs (AMD EPYC, Intel Xeon).", "r²SCAN+rVV10 single point on a slab, with a search for lower electronic states, 2 runs (87 to 89 atoms): 126 to 182 s each on 16 vCPUs (AMD EPYC, Intel Xeon).", "optB88-vdW single point on a slab, with a search for lower electronic states, 2 runs (87 to 89 atoms): 36 to 38 s each on 16 vCPUs (AMD EPYC).", "RPBE single point on a slab, with a search for lower electronic states, 2 runs (87 to 89 atoms): 31 to 35 s each on 16 vCPUs (AMD EPYC).", "rev-vdW-DF2 force constants of an adsorbate by finite differences in the DFT code (89 atoms): 199 s on 16 vCPUs (Intel Xeon)."]}